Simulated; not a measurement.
{"molecule": "Si(iPr)F2", "what": "The cross section and rate for the ionisation of difluoro(isopropyl)silicon by electrons, with its polarisability, in the gas", "formula": "C3H7F2Si", "ligands": {"iPr": "isopropyl"}, "about": "Each species is calculated as one molecule in vacuum, in its lowest form found. Molecules are chosen to fill series, and some have never been made.", "series": ["The ions of SiF2X, in the gas", "The ions of Si(iPr)X2, in the gas", "The ions of Si(iPr)₃₋ₙFₙ, in the gas"], "method": {"structure": "The lowest form found of the neutral, a doublet, from starts that the learned potential OrbMol-v2 proposed. It was relaxed in ωB97X-D3(BJ), in PySCF.", "cross_section": "The binary-encounter-Bethe (BEB) model of Kim and Rudd (Phys. Rev. A 50, 3954), a formula with no fitted constant, on the binding and kinetic energies of Hartree–Fock orbitals from PySCF 2.15.1. Those are in def2-TZVP. The level with the largest share (95%) of the orbital that ωB97X-D3(BJ)'s ion lacks is moved to ωB97M-V's vertical ionisation energy, as is any that lies above that, and the others keep Hartree–Fock's energies, which are often too deep. The rates depend strongly on those levels, so they're rougher than the peak. It's the total over all the ions that a collision gives, but leaves out excitation followed by autoionisation. Orbitals of like energies are listed together. Atoms beyond Ne have that basis uncontracted, and SBKJC core potentials, after Huo and Kim (Chem. Phys. Lett. 319, 576). Ionisation from those cores is left out.", "on_G₀W₀'s_levels": "The same sum, on ωB97X-D3(BJ)'s orbitals in that basis, with their binding energies from PySCF's G₀W₀ (density-fitted, by analytic continuation), and with no level moved. Each estimates a band of the photoelectron spectrum, without spin–orbit coupling, though beyond about 20 eV a real band often breaks up into satellites. Levels that DFT puts deeper than 40 eV only keep DFT's energies, and are marked so. A level's make-up is Löwdin's, in the free atoms' orbitals. Each spin has levels of its own, which only roughly stand for the ion's multiplets.", "dipole_and_polarisability": "ωB97M-V without its VV10 term, in PySCF, with all electrons in x2c-TZVPPall and diffuse functions. The polarisability is the electronic part alone, from the dipole in small static fields."}, "checks_against_measurements": ["On 13 measured peak cross sections of main-group molecules (etchants, CO2 and halides of Si, Ga, Ge and Sn), BEB on Hartree–Fock's levels is off by a mean of 1.54 Å² (20.6%), and it misses the limits that were set beforehand (20% in values, 50% in their differences, and 85% of those with the right sign). Its mean signed error is -9.8%, and its largest is 3.71 Å². Its differences between related molecules are 38% off, and 10 of the 11 that are clearly not zero have the right sign. On those 13, BEB on G₀W₀'s levels is off by 22.7%, and misses the limits too. On 7 more (alcohols, oxides of nitrogen and C2H2), which are too few to judge, the two are off by 12.5% and 20.6%, or 16.1% and 19.5% with a rough value for SiMe4.", "The rates, and the cross sections away from the peak, aren't checked.", "On 240 measured photoelectron bands up to 20 eV, of 50 small closed-shell molecules with no metal (matched in order), G₀W₀ is off by a mean of 0.24 eV (1.6%) and at most 1.0 eV, which passes the limit of 3% that was set beforehand. On 58 measured first bands of closed shells, many with heavy atoms, G₀W₀ is off by a mean of 0.15 eV (1.3%) and at most 0.5 eV, which passes the limit of 3% that was set beforehand. Radicals' aren't checked.", "On 16 measured polarisabilities (of hydrides, halides, three metallocenes and OsO4), ωB97M-V is off by a mean of 0.31 Å³ (3.6%), which passes the limit of 6% that was set beforehand, as do its trends. It had no case like this one, so this counts as unchecked."], "vertical_ionisation_energy_eV": {"ωB97M-V": 8.39, "PBE0-D3(BJ)": 8.58, "r²SCAN-D4": 8.53, "B2GP-PLYP-D3(BJ)": 8.54, "CCSD(T)": 8.56}, "Hartree–Fock_orbitals_[binding_eV,kinetic_eV,electrons]": [[9.7, 27.4, 1, "moved to the ionisation energy"], [12.0, 32.8, 1], [13.0, 32.6, 1], [13.5, 32.1, 4], [14.9, 27.0, 2], [15.5, 30.8, 2], [16.5, 32.6, 2], [17.2, 27.0, 1], [17.4, 29.9, 1], [17.5, 84.0, 3], [18.1, 78.7, 2], [18.7, 71.3, 3], [19.3, 79.3, 2], [20.6, 64.3, 1], [21.1, 59.9, 1], [22.5, 37.9, 2], [25.7, 34.9, 2], [29.2, 34.1, 2], [43.2, 102.6, 4], [305.7, 435.9, 6], [715.4, 1013.4, 4]], "BEB_cross_section_Å²": {"10 eV": 0.181, "12 eV": 0.397, "15 eV": 1.04, "20 eV": 3.16, "30 eV": 7.12, "50 eV": 10.8, "70 eV": 11.9, "100 eV": 11.9, "200 eV": 9.86, "500 eV": 6.0, "1000 eV": 3.69}, "its_peak": {"eV": 84, "Å²": 12.0}, "BEB_rate_coefficient_for_Maxwellian_electrons_m³_per_s": {"kT = 2 eV": {"value": 2.5e-16, "with_the_methods'_highest_and_lowest_ionisation_energies": [2.2e-16, 2.5e-16]}, "kT = 3 eV": {"value": 1.8e-15, "with_the_methods'_highest_and_lowest_ionisation_energies": [1.7e-15, 1.8e-15]}, "kT = 5 eV": {"value": 1.2e-14, "with_the_methods'_highest_and_lowest_ionisation_energies": [1.2e-14, 1.2e-14]}, "kT = 10 eV": {"value": 7e-14, "with_the_methods'_highest_and_lowest_ionisation_energies": [7e-14, 7e-14]}}, "on_G₀W₀'s_levels": {"G₀W₀_levels_[binding_eV,kinetic_eV,electrons,make-up]": [[8.9, 30.3, 1, "42% Si 3p, 20% Si 3s"], [11.5, 36.0, 1, "49% C 2p, 21% H 1s"], [12.1, 36.6, 1, "43% C 2p, 20% H 1s"], [12.8, 33.0, 4, "66% C 2p, 31% H 1s"], [14.2, 29.6, 2, "57% C 2p, 37% H 1s"], [14.6, 50.5, 2, "46% C 2p, 34% F 2p"], [15.3, 78.2, 2, "84% F 2p"], [15.4, 52.8, 2, "46% F 2p, 35% C 2p"], [15.6, 71.7, 2, "77% F 2p"], [16.0, 67.7, 1, "76% F 2p"], [16.2, 40.7, 1, "48% C 2p, 27% F 2p"], [16.2, 58.7, 1, "59% F 2p, 24% C 2p"], [16.4, 50.9, 1, "45% F 2p, 33% C 2p"], [16.6, 44.5, 1, "39% F 2p, 38% C 2p"], [16.7, 43.5, 1, "39% C 2p, 37% F 2p"], [17.3, 79.7, 2, "90% F 2p"], [18.7, 60.9, 2, "60% F 2p"], [20.2, 35.9, 2, "29% C 2s, 26% H 1s"], [22.8, 35.8, 2, "48% C 2s, 33% H 1s"], [25.4, 34.9, 2, "63% C 2s, 22% H 1s"], [37.0, 103.9, 3, "87% F 2s"], [37.5, 100.1, 1, "84% F 2s"], [279.8, 435.5, 6, "99% C 1s", "DFT's"], [673.7, 1012.9, 4, "100% F 1s", "DFT's"]], "BEB_cross_section_Å²": {"10 eV": 0.102, "12 eV": 0.309, "15 eV": 1.16, "20 eV": 3.79, "30 eV": 8.2, "50 eV": 12.1, "70 eV": 13.2, "100 eV": 13.2, "200 eV": 10.9, "500 eV": 6.62, "1000 eV": 4.07}, "its_peak": {"eV": 83, "Å²": 13.4}, "BEB_rate_coefficient_for_Maxwellian_electrons_m³_per_s": {"kT = 2 eV": 2.2e-16, "kT = 3 eV": 1.9e-15, "kT = 5 eV": 1.4e-14, "kT = 10 eV": 8e-14}, "agreement": "Its first level, at 8.88 eV, is 6% above ωB97M-V's vertical ionisation energy. Its peak is 11% above that on Hartree–Fock's levels, and its rate at kT = 3 eV is 5% above theirs."}, "in_ωB97M-V": {"dipole_moment_D": 2.38, "mean_polarisability_Å³": 9.9}, "atoms_in_ωB97X-D3(BJ)_Å": "Si 0.000 0.000 0.000; C -0.497 0.829 -2.651; C 0.134 -0.315 -1.849; C -0.436 -1.688 -2.221; H -0.345 0.674 -3.732; H -0.062 1.805 -2.385; H -1.584 0.885 -2.474; H 1.228 -0.317 -2.021; H -1.521 -1.733 -2.027; H -0.283 -1.893 -3.293; H 0.042 -2.498 -1.650; F 0.759 1.376 0.332; F 0.818 -1.149 0.768", "run_times": ["ωB97X-D3(BJ) relaxations of a neutral species, with its vibrations, and its single points in four functionals and with spin–orbit coupling, and its ions at that structure, its Hartree–Fock orbitals and its dipole in small fields, in PySCF (13 atoms): 710 s on 4 vCPUs (AMD EPYC).", "ωB97X-D3(BJ) single points of a neutral and its cation, with the neutral's Hartree–Fock orbitals and G0W0 levels, in PySCF (13 atoms): 163 s on 4 vCPUs (AMD EPYC)."]}